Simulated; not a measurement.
{"formula": "LaAu5Al2", "space_group": "Immm", "property": "Bader charges", "method": {"name": "r²SCAN, with Bader's analysis of the density", "program": "our DFT code", "known_error": "In our tests on over 100 crystals, our DFT code's and VASP's mean charges of an element differed by 0.01 e in the median, and by about 0.3 e at most, in perchlorates, where our DFT code's match a calculation with all the electrons."}, "notes": ["Sites are numbered by element in the order of the structure's list, and are given only where an element's atoms differ by 0.05 e or more.", "A Bader charge is not an oxidation state: in a salt it's usually smaller, and in an alloy it also counts how the atoms share the space.", "Our own script averages the atoms' charges, and gives any maximum of the density on a bond between two like atoms of a non-metal or metalloid to those atoms.", "Electrons between the atoms, as in an electride, count as an atom's unless the density has a maximum there.", "The values leave out spin–orbit coupling."], "values": {"mean_charges_e": {"La": 1.73, "Au": -1.09, "Al": 1.85}, "charges_of_unlike_sites_e": {"Au1": -0.84, "Au2": -1.15}, "mean_basin_volumes_Å3": {"La": 22.3, "Au": 24.6, "Al": 7.3}}, "structure": {"cell": {"a": 4.199, "b": 7.142, "c": 10.654}, "sites": [["La", "2a", 0, 0, 0], ["Au", "2d", 0.5, 0, 0.5], ["Au", "8l", 0, 0.202, 0.3603], ["Al", "4j", 0.5, 0, 0.2597]], "relaxed_in": "r²SCAN", "starting_structure": "a calculated one from the Alexandria database"}, "ground_state": {"method": "r²SCAN", "program": "our DFT code", "energy_above_hull_meV_per_atom": 52, "magnetic_order": "none"}, "run_times": {"this_property": ["Our DFT code, r²SCAN single point with Bader charges (8 atoms, 576 k-points): 23 s on 4 vCPUs (AMD EPYC)."]}}